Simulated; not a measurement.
{"formula": "Mg6Pd5Cu", "space_group": "Immm", "property": "relaxed structure and formation energy", "method": {"name": "r²SCAN", "program": "dft", "known_error": "On alloys and other crystals with few anions or none in our tests, it missed measured formation enthalpies by 0.05 eV per atom and volumes by 1.5% on average. Its competing phases and elements may have used any of our builds. Put on one zero, their energies agreed within 0.13 meV per atom in nine of ten, but about one magnetic run in fifty ended in another state."}, "notes": ["A learned potential took the relaxation's first steps, and DFT finished it. No distortion of lower symmetry was looked for, except any that an order of spins or orbitals brings, so the crystal may be unstable against one.", "The hull is built from a list of measured and predicted phases of these elements, in the same method. Most of those were relaxed by a learned potential and then loosely by DFT, which in a few left the potential's cell as it was.", "In our tests the cohesive energies of 22 transition metals missed by 0.4 eV per atom on average, and a compound carries its elements' errors in proportion.", "The states at the Fermi level are averaged over about 0.1 eV.", "A label such as Mg1 counts that element's sites, in the structure's order.", "The formation energy is relative to hcp Mg, fcc Pd (ferromagnetic in r²SCAN, unlike the real metal; the moments lower that metal by about 10 meV per Pd atom) and fcc Cu."], "structure": {"cell": {"a": 4.477, "b": 6.247, "c": 13.432}, "sites": [["Mg", "4g", 0, 0.2495, 0], ["Mg", "8l", 0, 0.2503, 0.333], ["Pd", "2b", 0, 0.5, 0.5], ["Pd", "4i", 0, 0, 0.1661], ["Pd", "4j", 0.5, 0, 0.335], ["Cu", "2c", 0.5, 0.5, 0]], "relaxed_in": "r²SCAN", "before_relaxation": {"source": "a calculated one from the Alexandria database", "space_group": "C2/m", "cell": {"a": 14.233, "b": 6.303, "c": 4.518, "beta": 107.09}, "sites": [["Mg", "4g", 0, 0.249, 0], ["Mg", "8j", 0.1674, 0.2493, 0.6687], ["Pd", "2c", 0, 0, 0.5], ["Pd", "4i", 0.1659, 0, 0.1668], ["Pd", "4i", 0.3355, 0, 0.8324], ["Cu", "2d", 0, 0.5, 0.5]]}}, "values": {"formation_energy_eV_per_atom": -0.606, "energy_above_hull_meV_per_atom": 14, "cohesive_energy_eV_per_atom": 3.49, "band_gap_eV": 0.0, "states_at_fermi_level_per_eV_per_atom": 0.37, "unenhanced_sommerfeld_coefficient_mJ_per_K2_per_mol_of_atoms": 0.87, "density_g_per_cm3": 6.55, "volume_Å3_per_atom": 15.65, "magnetic_order": "none", "dimensions_of_bonding": 3, "is_polar": false, "nearest_neighbours_Å": {"Mg–Pd": 2.71, "Mg–Cu": 2.73}, "neighbours": {"Mg1": "6 Pd (2 at 2.71, 2 at 2.72 and 2 at 2.73 Å), 2 Cu at 2.73 Å and 6 Mg (1 at 3.12, 1 at 3.13 and 4 at 3.17 Å)", "Mg2": "7 Pd (6 at 2.73 and 1 at 2.74 Å), 1 Cu at 2.73 Å and 6 Mg at 3.12 to 3.17 Å", "Pd1": "8 Mg at 2.73 Å, 2 Cu at 3.12 Å and 4 Pd at 3.16 Å", "Pd2": "8 Mg (2 at 2.72 and 6 at 2.73 Å) and 6 Pd (2 at 3.12, 2 at 3.16 and 2 at 3.19 Å)", "Pd3": "8 Mg (2 at 2.71, 4 at 2.73 and 2 at 2.74 Å), 4 Pd (2 at 3.12 and 2 at 3.19 Å) and 2 Cu at 3.15 Å", "Cu": "8 Mg at 2.73 Å and 6 Pd (2 at 3.12 and 4 at 3.15 Å)"}, "lowest_mixture_of_other_formulas": [{"formula": "MgPd", "space_group": "Pm-3m", "share_of_atoms": 0.75, "formation_energy_eV_per_atom": -0.717, "structure_is_from": "the Materials Project"}, {"formula": "MgCu2", "space_group": "Fd-3m", "share_of_atoms": 0.125, "formation_energy_eV_per_atom": -0.126, "structure_is_from": "the Materials Project"}, {"formula": "Mg2Pd", "space_group": "Fd-3m", "share_of_atoms": 0.125, "formation_energy_eV_per_atom": -0.528, "structure_is_from": "the Materials Project"}], "energy_above_that_mixture_meV_per_atom": 14}, "notes_on_the_results": {"notes": ["The crystal's relaxation began in space group C2/m with 12 atoms in the primitive cell, and ended within 0.03 Å of the higher symmetry of space group Immm.", "No other structure of this formula was found to lie lower.", "No lower state came from starting with parallel spins."]}, "run_times": {"relaxation_and_ground_state": ["The learned potential PET-MAD, first guess at the structure, which DFT may not use (12 atoms): 15 s on 4 vCPUs (AMD EPYC).", "r²SCAN single point, 2 runs (12 atoms): 15 s (48 k-points, spin-polarised) and 18 s (200 k-points, light settings) on 4 vCPUs (AMD EPYC).", "r²SCAN single point, 2 runs (12 atoms, 200 k-points, spin-polarised, light settings): 10 to 11 s each on 16 vCPUs (AMD EPYC).", "r²SCAN relaxation, 2 runs (12 atoms): 28 s (480 k-points, 7 steps) and 29 s (192 k-points, 12 steps) on 16 vCPUs (AMD EPYC).", "r²SCAN single point with band energies (12 atoms, 243 k-points, bands at 338 k-points): 14 s on 16 vCPUs (AMD EPYC).", "Together these used 28 vCPU-minutes."]}}